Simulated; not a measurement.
{"material": "amorphous Zr₇₅Al₁₈Ta₇ oxide", "family": "amorphous high-κ oxides", "design": {"base": "Zr", "second": "Ta", "second_percent": 7, "third": "Al", "third_percent": 18, "fourth": null, "fourth_percent": 0, "nitrogen": 0}, "nominal_atomic_percent": {"Al": 6.11, "O": 66.04, "Ta": 2.38, "Zr": 25.47}, "method": "One cell of this glass, which learned potentials quenched from the melt and DFT then relaxed. One cell's values scatter about the glass's. Springs kept the hot anions from pairing. So fast a quench leaves more disorder than a real glass has, and the composition may really crystallise or unmix. VASP then calculated the cells in r²SCAN+rVV10 at one k-point, without spin. A cell counts as relaxed if no force is over 0.15 eV/Å. A learned potential proposes how the ions follow a strain or a field, and directions in which it slides are pinned. That can leave one cell's modulus a fifth too high. The moduli are Voigt's averages, an upper bound. Neighbours are counted within 1.32 times the cation's usual distance to its three nearest anions, and their means are over the cations. The mean bond length averages each kind of bond's median. The formation energy is from the elements' crystals and molecules, whose runs had their own cutoff and k-meshes, with no correction. The electrons' responses are plain r²SCAN's. The spectrum is of independent electrons on a finer mesh, with the empty bands raised by HSE06's shift. Tauc's line is fitted where α is 30,000 to 200,000 per cm, and no gap is given where it ends well below the cells' lowest transitions. The index is at 633 nm, from ε∞ in a finite field, with that spectrum's dispersion.", "check_against_measurements": {"summary": "Against measurements on dense films and bulk glasses of oxides and oxynitrides, this method's mean error, and its root-mean-square error in a change, were: density 1% low and 5% (45 cases); Young's modulus 18% low and 21% (29 cases); index 1% high and 3% (34 cases); dielectric constant κ 3% low and 37% (76 cases); Tauc gap 13% low and 23% (31 cases, and 1 with no value). Over amorphous materials of all sorts, they were 1% high and 2% for 50 bond lengths, and 1% high and 13% for 53 coordination numbers. No formation energy or thermal conductivity was compared.", "properties": {"density": {"bar": "met", "least_change_taken_as_resolved": "12%"}, "Young's modulus": {"bar": "missed, with an error in a change of 21% (23% among films), against a bar of 11% and 64% for predicting no change", "least_change_taken_as_resolved": "26%"}, "refractive index": {"bar": "missed, with an error in a change of 4.1% among films, against a bar of 3.5% and 19% for predicting no change", "least_change_taken_as_resolved": "7%"}, "dielectric constant κ": {"bar": "missed, with an error in a change of 37% (45% among films), against a bar of 15% and 90% for predicting no change", "least_change_taken_as_resolved": "57%"}, "Tauc gap": {"bar": "missed, with an error in a change of 23%, against a bar of 9% and 39% for predicting no change", "least_change_taken_as_resolved": "26%"}, "mean bond length": {"bar": "missed, with an error in a change of 2.7% among films, against a bar of 2% and 22% for predicting no change", "least_change_taken_as_resolved": "4%"}, "mean coordination number": {"bar": "missed, with an error in a change of 13% (15% among films), against a bar of 10% and 69% for predicting no change", "least_change_taken_as_resolved": "17%"}}}, "known_limit": "In the comparison with measurements, five of nine films with much La or Zr had a calculated κ of 1.6 to 1.8 times the measured one, though two of LaLuO₃ had a third too little. So a rise in κ that comes from adding either may not be real.", "atoms_in_the_cell": {"Al": 6, "O": 66, "Ta": 2, "Zr": 26}, "density_g_per_cm3": 5.441, "youngs_modulus_gpa": 142.827, "mean_coordination": 6.088, "mean_bond_length_angstrom": 2.084, "formation_energy_ev_per_atom": -3.552, "static_dielectric_constant": 21.807, "refractive_index": 2.142, "tauc_gap_ev": 4.995, "bulk_modulus_gpa": 120.621, "shear_modulus_gpa": 54.822, "electronic_dielectric_constant": 4.432, "hse06_gap_between_levels_at_gamma_ev": 4.841, "failures": [], "structure_from_the_learned_potential": {"cubic_cell_side_angstrom": 10.671, "positions_angstrom": {"Al": [[9.133, 6.031, 4.56], [10.099, 5.18, 9.489], [8.931, 1.842, 2.209], [7.774, 3.739, 0.074], [9.664, 5.915, 1.635], [4.076, 8.028, 3.923]], "O": [[7.661, 2.888, 1.669], [8.537, 3.209, 6.485], [3.988, 8.991, 5.399], [0.709, 6.152, 1.797], [4.376, 10.33, 7.507], [9.0, 2.119, 4.006], [9.064, 8.564, 6.98], [9.383, 5.564, 7.93], [6.933, 0.442, 8.502], [6.481, 8.66, 6.961], [3.58, 1.954, 6.13], [6.234, 4.367, 3.775], [9.146, 4.921, 0.273], [3.913, 5.037, 8.887], [6.071, 9.747, 0.365], [7.544, 6.987, 9.457], [10.453, 5.186, 5.362], [7.4, 8.383, 2.426], [1.121, 7.174, 6.613], [8.188, 2.302, 9.702], [6.322, 4.654, 0.742], [2.047, 1.153, 0.939], [9.016, 10.137, 4.838], [0.575, 6.466, 9.64], [6.296, 10.067, 4.533], [2.71, 6.907, 3.827], [3.561, 4.381, 5.487], [9.134, 0.748, 7.101], [5.947, 6.283, 7.485], [5.467, 6.935, 4.177], [7.029, 4.341, 9.08], [5.97, 1.742, 3.523], [5.83, 7.123, 0.72], [3.736, 6.669, 6.506], [0.956, 10.383, 6.728], [7.705, 6.034, 5.584], [6.541, 1.328, 6.111], [10.216, 2.152, 1.031], [6.005, 3.722, 6.403], [3.625, 10.157, 10.041], [1.78, 4.772, 7.399], [3.502, 3.098, 2.639], [9.427, 7.611, 1.132], [3.361, 0.596, 3.864], [5.101, 2.398, 8.687], [0.999, 9.148, 9.647], [0.071, 9.722, 1.704], [8.229, 0.178, 2.217], [8.767, 9.582, 9.972], [4.862, 7.796, 9.172], [2.49, 2.004, 8.904], [0.96, 1.622, 3.578], [4.452, 5.406, 2.127], [0.019, 3.573, 9.058], [0.878, 2.546, 6.007], [1.889, 3.947, 0.473], [8.506, 5.654, 2.928], [0.379, 0.897, 9.324], [9.854, 7.617, 4.288], [5.373, 1.451, 0.938], [0.662, 9.85, 4.206], [2.419, 8.897, 1.605], [1.638, 4.407, 3.774], [4.696, 8.984, 2.529], [2.744, 8.465, 8.02], [2.813, 6.995, 10.656]], "Ta": [[1.046, 2.355, 10.562], [4.563, 8.292, 7.304]], "Zr": [[0.864, 8.021, 0.546], [7.001, 2.612, 7.909], [5.435, 3.193, 2.06], [6.341, 6.216, 2.518], [2.585, 2.641, 4.383], [5.386, 5.468, 5.687], [9.329, 9.145, 2.97], [7.614, 10.196, 6.31], [3.407, 3.287, 7.732], [1.798, 10.638, 2.536], [6.196, 10.488, 2.502], [2.319, 6.492, 8.589], [5.256, 0.604, 9.722], [9.103, 0.601, 9.126], [2.027, 10.413, 8.557], [7.936, 6.926, 7.429], [7.214, 2.841, 4.801], [10.376, 3.926, 6.958], [1.977, 5.77, 5.336], [2.476, 5.064, 2.069], [7.623, 8.352, 0.254], [0.122, 8.679, 5.922], [4.614, 0.298, 5.471], [4.142, 8.502, 0.492], [10.524, 0.98, 5.176], [5.71, 5.825, 9.622]]}}, "structure_relaxed_by_dft": {"cubic_cell_side_angstrom": 10.644, "positions_angstrom": {"Al": [[9.11, 6.005, 4.536], [10.01, 5.137, 9.459], [8.933, 1.858, 2.21], [7.678, 3.737, 0.075], [9.6, 5.888, 1.632], [4.033, 8.001, 3.945]], "O": [[7.663, 2.923, 1.692], [8.503, 3.212, 6.463], [3.995, 9.0, 5.418], [0.672, 6.12, 1.785], [4.386, 10.324, 7.544], [9.003, 2.138, 4.002], [9.052, 8.548, 6.944], [9.36, 5.538, 7.88], [6.96, 0.389, 8.427], [6.475, 8.663, 6.972], [3.591, 1.962, 6.084], [6.124, 4.39, 3.748], [9.037, 4.927, 0.266], [3.906, 5.016, 8.829], [6.068, 9.652, 0.334], [7.536, 6.97, 9.38], [10.426, 5.149, 5.327], [7.377, 8.401, 2.435], [1.064, 7.127, 6.674], [8.045, 2.259, 9.74], [6.1, 4.535, 0.72], [2.092, 1.17, 0.966], [9.052, 10.12, 4.841], [0.532, 6.396, 9.641], [6.326, 10.023, 4.552], [2.544, 7.066, 3.979], [3.514, 4.369, 5.47], [9.152, 0.803, 7.118], [5.902, 6.322, 7.434], [5.465, 6.987, 4.286], [7.026, 4.35, 9.035], [6.045, 1.701, 3.522], [5.92, 7.057, 0.683], [3.689, 6.632, 6.502], [0.973, 10.36, 6.708], [7.69, 5.964, 5.56], [6.546, 1.347, 6.087], [10.202, 2.152, 1.012], [5.976, 3.718, 6.402], [3.612, 10.066, 10.051], [1.752, 4.736, 7.408], [3.586, 3.285, 2.594], [9.399, 7.595, 1.153], [3.436, 0.641, 3.804], [5.088, 2.344, 8.671], [0.991, 9.042, 9.565], [0.09, 9.704, 1.685], [8.244, 0.191, 2.208], [8.786, 9.532, 9.891], [4.823, 7.749, 9.166], [2.469, 1.989, 8.878], [1.001, 1.623, 3.549], [4.268, 5.97, 2.199], [10.583, 3.508, 9.045], [0.922, 2.567, 5.961], [1.928, 3.954, 0.4], [8.459, 5.63, 2.926], [0.415, 0.829, 9.36], [9.834, 7.593, 4.285], [5.373, 1.312, 0.944], [0.708, 9.827, 4.186], [2.421, 8.835, 1.6], [1.652, 4.435, 3.71], [4.695, 8.928, 2.554], [2.756, 8.443, 7.97], [2.772, 6.925, 10.627]], "Ta": [[1.088, 2.336, 10.531], [4.569, 8.227, 7.276]], "Zr": [[0.84, 7.993, 0.533], [6.984, 2.587, 7.886], [5.481, 2.999, 2.012], [6.24, 6.249, 2.572], [2.606, 2.686, 4.32], [5.321, 5.438, 5.667], [9.324, 9.133, 2.966], [7.629, 10.182, 6.32], [3.398, 3.275, 7.705], [1.84, 10.581, 2.537], [6.218, 10.386, 2.516], [2.259, 6.479, 8.562], [5.26, 0.497, 9.627], [9.104, 0.63, 9.149], [2.049, 10.356, 8.534], [7.922, 6.912, 7.376], [7.213, 2.888, 4.788], [10.351, 3.89, 6.945], [1.916, 5.759, 5.331], [2.465, 5.134, 1.979], [7.64, 8.311, 0.221], [0.15, 8.656, 5.899], [4.634, 0.318, 5.467], [4.148, 8.393, 0.527], [10.539, 0.986, 5.155], [5.685, 5.797, 9.575]]}}, "run_times": ["melt and quench on the learned potential PET-MAD-S 1.6 (with VASP's single points, to correct its pressure), 6 runs (97 to 103 atoms): 3,567 to 8,578 s each on 4 vCPUs (AMD EPYC, Intel Xeon).", "r²SCAN+rVV10 relaxation in VASP, 6 runs (97 to 103 atoms): 283 to 1,704 s each on 16 vCPUs (AMD EPYC, Intel Xeon).", "r²SCAN response to a field in VASP, 4 runs (97 to 103 atoms): 700 to 1,760 s each on 16 vCPUs (AMD EPYC, Intel Xeon).", "r²SCAN+rVV10 force constants in VASP, 4 runs (97 to 103 atoms): 369 to 607 s each on 16 vCPUs (AMD EPYC).", "r²SCAN+rVV10 elastic constants in VASP, 6 runs (97 to 103 atoms): 564 to 1,498 s each on 16 vCPUs (AMD EPYC, Intel Xeon).", "HSE06 levels in VASP, 4 runs (97 to 103 atoms): 158 to 327 s each on 16 vCPUs (AMD EPYC, Intel Xeon).", "r²SCAN optical spectrum in VASP, 4 runs (97 to 103 atoms): 699 to 1,056 s each on 16 vCPUs (AMD EPYC, Intel Xeon)."]}